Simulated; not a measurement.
{"formula": "Sr3Sb5", "space_group": "P-1", "property": "Bader charges", "method": {"name": "r²SCAN+rVV10, with Bader's analysis of the density", "program": "our DFT code", "known_error": "In our tests on over 100 crystals, our DFT code's and VASP's mean charges of an element differed by 0.01 e in the median, and by about 0.3 e at most, in perchlorates, where our DFT code's match a calculation with all the electrons."}, "notes": ["Sites are numbered by element in the order of the structure's list, and are given only where an element's atoms differ by 0.05 e or more.", "A Bader charge is not an oxidation state: in a salt it's usually smaller, and in an alloy it also counts how the atoms share the space.", "Our own script averages the atoms' charges, and gives any maximum of the density on a bond between two like atoms of a non-metal or metalloid to those atoms.", "Electrons between the atoms, as in an electride, count as an atom's unless the density has a maximum there.", "The values leave out spin–orbit coupling."], "values": {"mean_charges_e": {"Sr": 1.4, "Sb": -0.84}, "charges_of_unlike_sites_e": {"Sb1": -0.98, "Sb2": -0.76, "Sb3": -0.79, "Sb4": -0.82, "Sb5": -0.86}, "mean_basin_volumes_Å3": {"Sr": 21.0, "Sb": 40.3}}, "structure": {"cell": {"a": 6.745, "b": 9.169, "c": 9.228, "alpha": 86.59, "beta": 69.65, "gamma": 81.59}, "sites": [["Sr", "1a", 0, 0, 0], ["Sr", "1f", 0.5, 0, 0.5], ["Sr", "2i", 0.0089, 0.6827, 0.6376], ["Sr", "2i", 0.4751, 0.679, 0.1759], ["Sb", "2i", 0.0509, 0.9234, 0.3455], ["Sb", "2i", 0.0628, 0.3317, 0.7638], ["Sb", "2i", 0.2464, 0.6537, 0.9025], ["Sb", "2i", 0.4384, 0.373, 0.4367], ["Sb", "2i", 0.4613, 0.1124, 0.1488]], "relaxed_in": "r²SCAN+rVV10", "starting_structure": "a calculated one from the Alexandria database"}, "ground_state": {"method": "r²SCAN+rVV10", "program": "our DFT code", "energy_above_hull_meV_per_atom": 76, "magnetic_order": "none"}, "run_times": {"this_property": ["Our DFT code, r²SCAN+rVV10 single point with Bader charges (16 atoms, 210 k-points): 43 s on 16 vCPUs (AMD EPYC)."]}}